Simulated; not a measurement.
{"material": "CuZn(110) on S-ended Ti₂SC(0001) (211 MAX structure)", "family": "metal films on conducting carbides and nitrides", "design": {"metal": "CuZn(110)", "substrate": "Ti2SC(0001):S"}, "interface": "CuZn(110) on S-ended Ti₂SC(0001) (211 MAX structure)", "metal_structure": "caesium chloride", "model": "A clean film on a clean face, at 0 K. It is strained to a common cell with at least six of its atoms to a layer, and never to a smaller one or a multiple of that, even where the two lattices match, so it usually meets the face at many different sites. The work of adhesion is the work to part them, or twice the metal's surface energy if that is less. The contact angle follows from it by the Young–Dupré equation.", "method": "r²SCAN+rVV10 with PAW at 450 eV, in the DFT code. The learned potential PET-MAD searched for the face's reconstruction and the film's placing, and DFT relaxed the lowest that it found, with the ceramic's lower half held and the film's outer layers rigid. There is no dipole correction. Each material's crystal and surface energy, and an insulator's band edges, were calculated once beforehand, and aren't among this design's timed runs.", "check_against_measurements": {"summary": "The work of adhesion was compared with published wetting, mostly read at second hand (Samsonov 1980, Xiao 1996, Nicholas 1998, Frage 2002, and others). Nearly all is of liquid drops, whose works were divided by 0.78, the median ratio of the liquids' measured tensions to the calculated surface energies. Only six pairs on these crystals were scored, too few for a verdict. Changes between Ag, Cu, Co and Ni on TiN were 0.89 J/m² off, against 1.68 for predicting none. The one change of substrate was 2.7 J/m² off, against a single doubtful angle for Co on ZrN, so the least change is supported only for a change of metal. On TiN and TiC, Ag, Cu, Co and Sn came out 0.5 to 1.2 J/m² too high. Pairs that reacted in the laboratory or were disputed were left out, though some are allowed here, such as Co on TiC. The angle was not scored, and the height is unchecked. Those six are all on the rock salt structure. Two that were found later, Cu on Mo₂C and Ag on Ti₂SnC, were missed by 0.1 and 0.2 J/m². The second was calculated to wet fully, so its value is just twice silver's surface energy. The other structures are unchecked, as are films of Sb, Bi and compounds.", "properties": {"work of adhesion": {"bar": "missed, with an error in a change of 1.30 J/m² where at most 0.45 was allowed, on 4 independent changes where 8 were needed", "least_change_taken_as_resolved": "1.5 J/m²"}}}, "warnings": ["This face's ending names its highest atoms, or an ionic crystal's highest cation, which needn't make up its whole outer plane.", "The film is perfectly ordered, and none of its elements is let gather at a face. Its contact angle is only formal."], "work_of_adhesion_J_per_m2": 1.66, "work_to_part_J_per_m2": 1.66, "work_to_part_before_sides_relax_J_per_m2": 1.85, "work_to_part_by_PET_MAD_J_per_m2": 1.1, "given_back_as_sides_relax_J_per_m2": {"film": 0.05, "ceramic": 0.15}, "contact_angle_degrees": 89, "metal_surface_energy_J_per_m2": 1.61, "ceramic_surface_energy_mean_of_both_faces_J_per_m2": 2.76, "first_layer_above_highest_ceramic_atom_angstrom": 2.14, "first_layer_to_nearest_ceramic_atom": {"Cu–S": {"least_angstrom": 2.24, "mean_angstrom": 2.34, "film_atoms": 6, "film_atoms_near_the_least": 6, "near_means_within_angstrom": 0.35}, "Cu–Ti": {"least_angstrom": 3.91, "mean_angstrom": 4.02, "film_atoms": 6, "film_atoms_near_the_least": 6, "near_means_within_angstrom": 0.35}, "Cu–C": {"least_angstrom": 5.0, "mean_angstrom": 5.11, "film_atoms": 6, "film_atoms_near_the_least": 6, "near_means_within_angstrom": 0.35}, "Zn–S": {"least_angstrom": 2.53, "mean_angstrom": 2.58, "film_atoms": 6, "film_atoms_near_the_least": 6, "near_means_within_angstrom": 0.35}, "Zn–Ti": {"least_angstrom": 3.74, "mean_angstrom": 3.87, "film_atoms": 6, "film_atoms_near_the_least": 6, "near_means_within_angstrom": 0.35}, "Zn–C": {"least_angstrom": 4.98, "mean_angstrom": 5.02, "film_atoms": 6, "film_atoms_near_the_least": 6, "near_means_within_angstrom": 0.35}}, "in_the_top_angstrom_of_a_cell_of_the_bare_face": "1 S", "area_angstrom2": 70.7, "film_principal_strains": [0.0366, -0.0478], "angle_as_laid_between_film_shortest_in_plane_bond_and_face_shortest_repeat_degrees": 27.0, "k_mesh": [5, 2, 1], "crystals": ["Ti₂SC is indexed in P63/mmc, with a = 3.195 Å, c = 11.201 Å, as DFT relaxed it. It started from the Crystallography Open Database's entry 9008971, which PET-MAD relaxed first.", "CuZn is indexed in Pm-3m, with a = 2.906 Å, as DFT relaxed it. It started from the Crystallography Open Database's entry 9008814, which PET-MAD relaxed first."], "structure_relaxed_by_PET_MAD": {"cell_angstrom": [[4.793, -2.767, 0.0], [6.391, 11.069, 0.0], [0.0, 0.0, 28.874]], "elements": ["S", "S", "S", "S", "S", "S", "S", "S", "Ti", "Ti", "Ti", "Ti", "Ti", "Ti", "Ti", "Ti", "C", "C", "C", "C", "C", "C", "C", "C", "Ti", "Ti", "Ti", "Ti", "Ti", "Ti", "Ti", "Ti", "S", "S", "S", "S", "S", "S", "S", "S", "Ti", "Ti", "Ti", "Ti", "Ti", "Ti", "Ti", "Ti", "C", "C", "C", "C", "C", "C", "C", "C", "Ti", "Ti", "Ti", "Ti", "Ti", "Ti", "Ti", "Ti", "Zn", "Zn", "Zn", "Zn", "Zn", "Zn", "Cu", "Cu", "Cu", "Cu", "Cu", "Cu", "Zn", "Zn", "Zn", "Zn", "Zn", "Zn", "Cu", "Cu", "Cu", "Cu", "Cu", "Cu", "Zn", "Zn", "Zn", "Zn", "Zn", "Zn", "Cu", "Cu", "Cu", "Cu", "Cu", "Cu", "Zn", "Zn", "Zn", "Zn", "Zn", "Zn", "Cu", "Cu", "Cu", "Cu", "Cu", "Cu"], "positions_angstrom": [[7.988, 4.604, 14.936], [6.373, 7.395, 14.965], [6.378, 1.829, 14.991], [4.805, 4.634, 14.99], [4.774, -0.912, 14.962], [3.202, 1.848, 14.936], [9.602, 7.396, 14.957], [7.984, 10.131, 14.96], [6.394, 3.689, 13.378], [4.788, 6.46, 13.368], [4.79, 0.929, 13.366], [3.198, 3.69, 13.378], [9.578, 9.223, 13.361], [1.604, 0.919, 13.377], [7.996, 6.456, 13.379], [6.39, 9.234, 13.361], [9.586, 5.536, 12.172], [7.988, 8.302, 12.17], [7.988, 2.768, 12.176], [6.394, 5.534, 12.178], [6.395, 0.0, 12.178], [4.794, 2.77, 12.176], [11.185, 8.305, 12.17], [3.195, 0.002, 12.171], [7.988, 4.615, 11.067], [6.392, 7.379, 11.068], [6.392, 1.847, 11.07], [4.794, 4.614, 11.071], [4.796, -0.92, 11.068], [3.195, 1.849, 11.067], [9.584, 7.381, 11.064], [1.598, -0.918, 11.064], [6.391, 3.69, 9.363], [4.793, 6.457, 9.363], [4.793, 0.922, 9.363], [3.196, 3.69, 9.363], [3.196, -1.845, 9.363], [1.598, 0.922, 9.363], [7.989, 6.457, 9.363], [6.391, 9.224, 9.363], [7.989, 4.612, 7.686], [6.391, 7.38, 7.686], [6.391, 1.845, 7.686], [4.793, 4.612, 7.686], [4.793, -0.922, 7.686], [3.196, 1.845, 7.686], [9.586, 7.38, 7.686], [1.598, -0.922, 7.686], [9.586, 5.535, 6.503], [7.989, 8.302, 6.503], [7.989, 2.768, 6.503], [6.391, 5.535, 6.503], [6.391, 0.0, 6.503], [4.793, 2.768, 6.503], [4.793, -2.767, 6.503], [3.195, 0.0, 6.503], [6.39, 3.69, 5.5], [4.793, 6.458, 5.5], [4.793, 0.923, 5.5], [3.195, 3.69, 5.5], [3.195, -1.844, 5.5], [1.597, 0.923, 5.5], [7.988, 6.458, 5.5], [6.39, 9.225, 5.5], [12.005, 14.298, 17.103], [9.918, 10.587, 17.129], [14.116, 18.0, 17.076], [14.411, 12.912, 17.096], [12.25, 9.244, 17.078], [16.564, 16.578, 17.132], [14.288, 15.481, 17.208], [12.173, 11.81, 17.198], [9.977, 7.994, 17.21], [11.857, 16.79, 17.21], [9.726, 13.104, 17.212], [7.658, 9.526, 17.198], [12.9, 15.82, 19.25], [10.783, 12.135, 19.248], [8.624, 8.468, 19.242], [15.294, 14.457, 19.248], [13.15, 10.767, 19.243], [11.051, 7.047, 19.247], [13.039, 13.293, 19.192], [10.884, 9.543, 19.191], [15.148, 16.985, 19.171], [10.611, 14.646, 19.17], [8.506, 11.006, 19.172], [12.762, 18.324, 19.198], [12.028, 14.321, 21.319], [9.898, 10.631, 21.319], [14.158, 18.01, 21.319], [14.425, 12.937, 21.319], [12.294, 9.247, 21.319], [16.555, 16.627, 21.319], [14.292, 15.474, 21.319], [12.161, 11.784, 21.319], [10.031, 8.094, 21.319], [11.895, 16.857, 21.319], [9.765, 13.168, 21.319], [7.634, 9.478, 21.319], [13.093, 16.166, 23.374], [10.963, 12.476, 23.374], [8.833, 8.786, 23.374], [15.49, 14.782, 23.374], [13.36, 11.092, 23.374], [11.229, 7.402, 23.374], [13.227, 13.629, 23.374], [11.096, 9.939, 23.374], [15.357, 17.319, 23.374], [10.83, 15.012, 23.374], [8.7, 11.323, 23.374], [12.96, 18.702, 23.374]]}, "structure_relaxed_by_DFT": {"cell_angstrom": [[4.793, -2.767, 0.0], [6.391, 11.069, 0.0], [0.0, 0.0, 28.874]], "elements": ["S", "S", "S", "S", "S", "S", "S", "S", "Ti", "Ti", "Ti", "Ti", "Ti", "Ti", "Ti", "Ti", "C", "C", "C", "C", "C", "C", "C", "C", "Ti", "Ti", "Ti", "Ti", "Ti", "Ti", "Ti", "Ti", "S", "S", "S", "S", "S", "S", "S", "S", "Ti", "Ti", "Ti", "Ti", "Ti", "Ti", "Ti", "Ti", "C", "C", "C", "C", "C", "C", "C", "C", "Ti", "Ti", "Ti", "Ti", "Ti", "Ti", "Ti", "Ti", "Zn", "Zn", "Zn", "Zn", "Zn", "Zn", "Cu", "Cu", "Cu", "Cu", "Cu", "Cu", "Zn", "Zn", "Zn", "Zn", "Zn", "Zn", "Cu", "Cu", "Cu", "Cu", "Cu", "Cu", "Zn", "Zn", "Zn", "Zn", "Zn", "Zn", "Cu", "Cu", "Cu", "Cu", "Cu", "Cu", "Zn", "Zn", "Zn", "Zn", "Zn", "Zn", "Cu", "Cu", "Cu", "Cu", "Cu", "Cu"], "positions_angstrom": [[7.981, 4.602, 14.885], [6.364, 7.395, 14.928], [6.366, 1.819, 14.955], [4.802, 4.643, 14.957], [4.765, -0.91, 14.926], [3.199, 1.852, 14.886], [9.601, 7.409, 14.91], [7.968, 10.119, 14.904], [6.385, 3.69, 13.343], [4.784, 6.459, 13.327], [4.784, 0.926, 13.326], [3.191, 3.691, 13.344], [9.573, 9.222, 13.322], [1.592, 0.92, 13.345], [7.988, 6.461, 13.347], [6.383, 9.233, 13.321], [9.578, 5.535, 12.17], [7.984, 8.303, 12.164], [7.982, 2.77, 12.176], [6.388, 5.532, 12.174], [6.39, 0.001, 12.173], [4.786, 2.768, 12.175], [11.179, 8.302, 12.164], [3.189, 0.004, 12.169], [7.984, 4.614, 11.069], [6.389, 7.376, 11.069], [6.389, 1.846, 11.072], [4.789, 4.611, 11.073], [4.793, -0.922, 11.068], [3.191, 1.847, 11.069], [9.58, 7.378, 11.064], [1.596, -0.918, 11.064], [6.391, 3.69, 9.363], [4.793, 6.457, 9.363], [4.793, 0.922, 9.363], [3.196, 3.69, 9.363], [3.196, -1.845, 9.363], [1.598, 0.922, 9.363], [7.989, 6.457, 9.363], [6.391, 9.224, 9.363], [7.989, 4.612, 7.686], [6.391, 7.38, 7.686], [6.391, 1.845, 7.686], [4.793, 4.612, 7.686], [4.793, -0.922, 7.686], [3.196, 1.845, 7.686], [9.586, 7.38, 7.686], [1.598, -0.922, 7.686], [9.586, 5.535, 6.503], [7.989, 8.302, 6.503], [7.989, 2.768, 6.503], [6.391, 5.535, 6.503], [6.391, 0.0, 6.503], [4.793, 2.768, 6.503], [4.793, -2.767, 6.503], [3.195, 0.0, 6.503], [6.39, 3.69, 5.5], [4.793, 6.458, 5.5], [4.793, 0.923, 5.5], [3.195, 3.69, 5.5], [3.195, -1.844, 5.5], [1.597, 0.923, 5.5], [7.988, 6.458, 5.5], [6.39, 9.225, 5.5], [12.01, 14.274, 17.082], [9.944, 10.577, 17.111], [14.115, 18.001, 17.044], [14.428, 12.915, 17.069], [12.244, 9.234, 17.054], [16.584, 16.551, 17.112], [14.296, 15.483, 17.116], [12.207, 11.807, 17.088], [9.984, 7.971, 17.122], [11.88, 16.77, 17.104], [9.726, 13.097, 17.123], [7.684, 9.534, 17.103], [12.892, 15.788, 19.155], [10.792, 12.104, 19.142], [8.616, 8.444, 19.146], [15.299, 14.434, 19.144], [13.137, 10.74, 19.15], [11.052, 7.012, 19.148], [13.033, 13.26, 19.173], [10.867, 9.507, 19.17], [15.136, 16.966, 19.114], [10.594, 14.619, 19.131], [8.499, 10.981, 19.137], [12.752, 18.285, 19.186], [12.042, 14.33, 21.218], [9.912, 10.64, 21.218], [14.172, 18.019, 21.218], [14.439, 12.946, 21.218], [12.308, 9.256, 21.218], [16.569, 16.636, 21.218], [14.306, 15.483, 21.218], [12.175, 11.793, 21.218], [10.045, 8.103, 21.218], [11.909, 16.866, 21.218], [9.779, 13.176, 21.218], [7.648, 9.487, 21.218], [13.107, 16.174, 23.273], [10.977, 12.485, 23.273], [8.847, 8.795, 23.273], [15.504, 14.791, 23.273], [13.374, 11.101, 23.273], [11.243, 7.411, 23.273], [13.24, 13.638, 23.273], [11.11, 9.948, 23.273], [15.371, 17.328, 23.273], [10.844, 15.021, 23.273], [8.714, 11.332, 23.273], [12.974, 18.711, 23.273]]}, "run_times": ["search of a film's placings with PET-MAD (112 atoms): 52 s on 16 vCPUs (Intel Xeon).", "r²SCAN+rVV10 relaxation of a slab, 5 runs (48 to 112 atoms): 83 to 275 s each on 16 vCPUs (Intel Xeon)."]}